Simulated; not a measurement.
{"formula": "C7H19IN2", "space_group": "P2_1", "property": "refractive index and optical absorption", "method": {"name": "r²SCAN+rVV10 by independent particles, moved to HSE06's gap, without excitons, local fields, phonons or spin–orbit coupling", "program": "dft", "known_error": "In our tests on three crystals of molecules or rare-gas atoms the refractive index was 6 to 9% too high, partly because their relaxed cells are denser than the measured ones."}, "notes": ["The onsets rest on HSE06's gap, which is too narrow in such crystals, and leave out excitons, which lower a real edge and so take back much of that error, or reverse it. In our two tests, that gap lay 0.3 and 0.4 eV above the measured edge of absorption.", "Coordinates of k are in the reciprocal axes of the conventional cell.", "The remaining notes are on the crystal's structure and ground state.", "In a crystal of molecules, the gap in r²SCAN+rVV10 was typically 35 to 45% narrower than by G₀W₀ in our tests.", "With spin–orbit coupling a gap in r²SCAN+rVV10 is usually too narrow, so it needn't be nearer the real one than the gap without."], "caution": "Some of these results are doubtful; see the notes after them.", "structure": {"cell": {"a": 5.43, "b": 18.203, "c": 5.395, "beta": 97.83}, "sites": [["C", "2a", 0.052, 0, 0.3009], ["C", "2a", 0.0922, 0.0627, 0.4891], ["C", "2a", 0.0984, 0.6425, 0.2013], ["C", "2a", 0.1402, 0.581, 0.3936], ["C", "2a", 0.2591, 0.9142, 0.0168], ["C", "2a", 0.2884, 0.9793, 0.1945], ["C", "2a", 0.3285, 0.659, 0.0797], ["H", "2a", -0.0197, 0.9525, 0.3937], ["H", "2a", 0.055, 0.1276, 0.9444], ["H", "2a", 0.038, 0.6924, 0.2898], ["H", "2a", 0.0937, 0.5149, 0.8524], ["H", "2a", 0.0227, 0.8469, 0.1994], ["H", "2a", 0.1114, 0.9229, 0.8608], ["H", "2a", 0.1577, 0.112, 0.4004], ["H", "2a", 0.1328, 0.7082, 0.7678], ["H", "2a", 0.2043, 0.5312, 0.3064], ["H", "2a", 0.2428, 0.0477, 0.6375], ["H", "2a", 0.2157, 0.7968, 0.0346], ["H", "2a", 0.2914, 0.5965, 0.5406], ["H", "2a", 0.3233, 0.8389, 0.3061], ["H", "2a", 0.3522, 0.0262, 0.0933], ["H", "2a", 0.3887, 0.6087, 0.9925], ["H", "2a", 0.429, 0.7297, 0.8087], ["H", "2a", 0.4375, 0.9672, 0.3476], ["H", "2a", 0.4311, 0.9031, 0.9396], ["H", "2a", 0.4812, 0.6759, 0.2224], ["N", "2a", 0.197, 0.846, 0.1464], ["N", "2a", 0.2802, 0.7193, 0.8998], ["I", "2a", 0.2627, 0.3132, 0.4318]], "relaxed_in": "r²SCAN+rVV10", "starting_structure": "a measured one from the Crystallography Open Database"}, "values": {"refractive_index_at_long_wavelengths": 1.65, "electronic_permittivity": 2.71, "refractive_index_at_589_nm": 1.67, "refractive_index_at_589_nm_by_polarisation": {"at 22° from c": 1.66, "at 14° from a": 1.67, "along b": 1.68}, "birefringence_at_long_wavelengths": 0.014, "birefringence_at_589_nm": 0.016, "abbe_number": 41, "onset_of_direct_absorption_at_1_per_μm_eV": 5.9, "onset_above_band_gap_eV": 0.03, "onset_of_direct_absorption_at_10_per_μm_eV": 5.98, "direct_absorption_at_589_nm_per_μm": 0, "efficiency_of_an_ideal_solar_cell_0.5_μm_thick_by_direct_absorption_percent": 0.0}, "ground_state": {"method": "r²SCAN+rVV10", "program": "dft", "energy_above_hull_meV_per_atom": 52, "magnetic_order": "none"}, "notes_on_the_results": {"notes": ["Every transition is moved up by 0.73 eV, which makes the least direct gap 5.88 eV, as in HSE06. That is also its band gap, to within 0.02 eV.", "The transition across r²SCAN+rVV10's least direct gap, at the zone-boundary point k = (0.5, 0, 0), is allowed: its Kane energy 2|p|²/m is 1.49 eV, as a mean over polarisations. That is summed over the 2 transitions within about 0.03 eV of the lowest.", "The polarisations' onsets lie close together: their spread, from where one reaches 1 per μm to where all do, is 0.04 eV.", "Up to 13 eV, the mean ε₂, smoothed by 0.1 eV, has peaks of 1.6 at 6.2 eV, 2.2 at 7.0 eV and 2.7 at 9.4 eV.", "Spin–orbit coupling, which is left out, narrows the least direct gap by 0.25 eV, and may move the onsets by as much.", "The remaining notes are on the crystal's structure and ground state.", "Its volume ends 7% smaller than in the measured structure from which it began. The calculation leaves out thermal and zero-point expansion."]}, "run_times": {"this_property": ["HSE06 single point with band energies (58 atoms, 12 k-points, bands at 7 k-points): 84 s on 16 vCPUs (Intel Xeon).", "r²SCAN+rVV10 single point with independent-particle optics (58 atoms, 30 k-points, 207 bands, k·p interpolation between the k-points): 77 s on 16 vCPUs (Intel Xeon).", "r²SCAN+rVV10 single point with independent-particle optics (58 atoms, 30 k-points, 1 k-point for the optics, 92 empty bands): 49 s on 16 vCPUs (Intel Xeon).", "Together these used 56 vCPU-minutes."]}}